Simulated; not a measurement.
{"material": "Ba₀.₅Pb₀.₅TiO₃/K₀.₅Ag₀.₅NbO₃ on K₀.₅Ag₀.₅NbO₃(001)", "family": "junctions of perovskite oxides", "design": {"substrate": "K0.5Ag0.5NbO3", "face": "001", "first": "Ba0.5Pb0.5TiO3", "second": "K0.5Ag0.5NbO3"}, "junction": "Ba₀.₅Pb₀.₅TiO₃/K₀.₅Ag₀.₅NbO₃ on K₀.₅Ag₀.₅NbO₃(001)", "structure": "perovskite", "substrate": "K₀.₅Ag₀.₅NbO₃", "face": "(001)", "method": {"program": "dft", "version": "0.2.0 for most permittivities and relaxations of superlattices", "settings": "PAW at 520 eV. Each layer is relaxed in r²SCAN as a strained bulk crystal. Its band edges are those of a dielectric-dependent hybrid, which is PBE0 with its share of exact exchange set once to the inverse of the layer's electronic permittivity in r²SCAN. r²SCAN adds the shifts from a finer k-mesh and from spin–orbit coupling. The potentials at the atoms of an r²SCAN superlattice line up the two layers, whose middles are held while the interfaces relax, and the barriers are the mean of its two interfaces'."}, "check_against_measurements": {"summary": "The barrier for holes was compared with five measured junctions (Schafranek et al., 2011; Treske et al., 2015; Baniecki et al., 2017; Kim et al., 2019; Hoffmann et al., 2026), which are too few for a verdict. Two of the five are photoemission values that their authors think 0.3 and 0.4 eV too small, and two more junctions were left out since laboratories disagree. Its mean error was 0.58 eV in a value, more than the measured values' mean size of 0.34 eV, and 0.43 eV in a change between two junctions, which beats predicting no change (0.73 eV) only through one of the five. Two barriers calculated as 1.1 eV were measured as 0.16 and 0.30 eV, and one calculated as −0.54 eV as 0.15 eV. HSE06, which hadn't been chosen beforehand, did better on the same five, with 0.37 eV in a value and 0.16 eV in a change. The barrier for electrons did worse than predicting no change, with a mean error of 1.2 eV on six junctions, whose values were derived from valence offsets and gaps, or from tunnelling fits that their authors call underestimates (Kim et al., 2017 and 2019; Cho et al., 2021). Alloys and the gaps are unchecked.", "properties": {"barrier for holes": {"bar": "missed, with too few cases, an error in a change of 0.43 eV, against a bar of 0.35 and 0.73 for predicting no change, and an error in a value of 0.58 eV, against a bar of 0.17", "least_change_taken_as_resolved": "0.75 eV"}}, "failed": {"barrier for electrons": "an error in a change of 0.83 eV, against a bar of 0.13 and 0.27 for predicting no change"}}, "warnings": "An alloy is one small ordered cell, the interfaces are undoped, and the atoms don't vibrate. Whether a layer could be grown, or would relax its strain, separate or take another structure, is untested. Each bulk layer keeps a centre of inversion, so a ferroelectric is calculated unpolarised. The superlattice's free planes can polarise. In five junctions with a titanate, barring their moves in the plane changed the r²SCAN line-up by up to 0.05 eV. Relaxed in the DFT code's r²SCAN, eleven alloys' lattice constants lay from 0.1% below to 0.8% above the interpolated ones, so an alloy's strains can be out by that much. Two B cations in equal amounts are in rock-salt order, whose gap may be far from a random alloy's. The layers share an AO plane at one interface and a BO₂ plane at the other, and the barriers are the mean of the two. Those planes leave no charge even where the cations' valences differ, so any electron gas is left out.", "definitions": "The barrier for electrons is the second layer's conduction edge less the first's, and that for holes is the first's valence edge less the second's. Of the four methods, the last is the result, and the only one that the check against measurements speaks of. The substrate only sets the lattice in the plane. Strain is positive under tension, against a lattice that in an alloy is interpolated linearly between calculated ones.", "barriers_from_the_first_layer_into_the_second_eV": {"r²SCAN": {"electrons": -0.311, "holes": 0.329}, "HSE06": {"electrons": -0.498, "holes": 0.609}, "dielectric-dependent hybrid": {"electrons": -0.388, "holes": 0.562}, "that hybrid with spin–orbit coupling": {"electrons": -0.376, "holes": 0.557}}, "calculated_alignment": "staggered (type II)", "layers": [{"material": "Ba₀.₅Pb₀.₅TiO₃", "is_an_ordered_model_of_an_alloy": true, "strains_along_the_cell_vectors_in_the_plane_percent": [-0.05, -0.05], "principal_strains_in_the_plane_percent": [-0.05, -0.05], "strain_along_the_growth_percent": 0.06, "mean_bonds_A": {"Ti–O": 1.982}, "mean_B_O_B_angles_degrees": {"in the plane": 179.4, "across the plane": 180.0}, "electronic_permittivity_r2scan": 6.74, "share_of_exact_exchange": 0.148, "orbitals_of_the_edges_r2scan": {"valence": {"O 2p": 0.748, "Pb 6s": 0.251}, "conduction": {"Ti 3d": 0.998}}, "gap_eV": {"r²SCAN": 1.845, "HSE06": 2.646, "dielectric-dependent hybrid": 2.585, "that hybrid with spin–orbit coupling": 2.551}, "structure_before_relaxing_A": {"symbols": ["O", "O", "O", "O", "O", "O", "O", "O", "O", "O", "O", "O", "Ti", "Ti", "Ti", "Ti", "Ba", "Pb", "Ba", "Pb"], "cell": [[5.603, 0.0, 0.0], [0.0, 5.603, 0.0], [0.0, 0.0, 7.931547]], "positions": [[1.260675, 1.540825, -0.198266], [4.062175, 1.260675, 0.198266], [1.540825, 4.342325, -0.198266], [4.342325, 4.062175, 0.198266], [0.280182, 0.0, 1.982887], [2.521318, 2.8015, 1.982887], [1.260675, 1.540825, 4.164039], [4.062175, 1.260675, 3.767508], [1.540825, 4.342325, 4.164039], [4.342325, 4.062175, 3.767508], [-0.280182, 0.0, 5.94866], [3.081682, 2.8015, 5.94866], [0.0, 0.0, 0.0], [2.8015, 2.8015, 0.0], [0.0, 0.0, 3.965773], [2.8015, 2.8015, 3.965773], [2.8015, 0.0, 1.982887], [0.0, 2.8015, 1.982887], [2.8015, 0.0, 5.94866], [0.0, 2.8015, 5.94866]]}, "structure_after_relaxing_A": {"symbols": ["O", "O", "O", "O", "O", "O", "O", "O", "O", "O", "O", "O", "Ti", "Ti", "Ti", "Ti", "Ba", "Pb", "Ba", "Pb"], "cell": [[5.603, 0.0, 0.0], [0.0, 5.603, 0.0], [0.0, 0.0, 7.934049]], "positions": [[1.393116, 1.408399, 7.933831], [4.209946, 1.408429, 0.000259], [1.393054, 4.194571, 7.93379], [4.209884, 4.194601, 0.000217], [0.000261, -7.4e-05, 1.983512], [2.80098, 2.80156, 1.983512], [1.393116, 1.408399, 3.967242], [4.209946, 1.408429, 3.966765], [1.393054, 4.194571, 3.967283], [4.209884, 4.194601, 3.966807], [5.602739, 7.4e-05, 5.950537], [2.80202, 2.80144, 5.950537], [0.0, -0.0, 0.0], [2.8015, 2.8015, 0.0], [0.0, -0.0, 3.967024], [2.8015, 2.8015, 3.967024], [2.801504, 2.4e-05, 1.983512], [0.00019, 2.80156, 1.983512], [2.801496, -2.4e-05, 5.950537], [-0.00019, 2.80144, 5.950537]]}}, {"material": "K₀.₅Ag₀.₅NbO₃", "is_an_ordered_model_of_an_alloy": true, "strains_along_the_cell_vectors_in_the_plane_percent": [0.0, 0.0], "principal_strains_in_the_plane_percent": [0.0, 0.0], "strain_along_the_growth_percent": 0.51, "mean_bonds_A": {"Nb–O": 1.986}, "mean_B_O_B_angles_degrees": {"in the plane": 175.0, "across the plane": 174.5}, "electronic_permittivity_r2scan": 6.21, "share_of_exact_exchange": 0.161, "orbitals_of_the_edges_r2scan": {"valence": {"O 2p": 0.817, "Ag 4d": 0.181}, "conduction": {"Nb 4d": 1.0}}, "gap_eV": {"r²SCAN": 1.863, "HSE06": 2.756, "dielectric-dependent hybrid": 2.758, "that hybrid with spin–orbit coupling": 2.731}, "structure_before_relaxing_A": {"symbols": ["O", "O", "O", "O", "O", "O", "O", "O", "O", "O", "O", "O", "Nb", "Nb", "Nb", "Nb", "K", "Ag", "K", "Ag"], "cell": [[5.603, 0.0, 0.0], [0.0, 5.603, 0.0], [0.0, 0.0, 7.924]], "positions": [[1.260675, 1.540825, -0.198096], [4.062175, 1.260675, 0.198096], [1.540825, 4.342325, -0.198096], [4.342325, 4.062175, 0.198096], [0.280156, 0.0, 1.981], [2.521344, 2.8015, 1.981], [1.260675, 1.540825, 4.160096], [4.062175, 1.260675, 3.763904], [1.540825, 4.342325, 4.160096], [4.342325, 4.062175, 3.763904], [-0.280156, 0.0, 5.943], [3.081656, 2.8015, 5.943], [0.0, 0.0, 0.0], [2.8015, 2.8015, 0.0], [0.0, 0.0, 3.962], [2.8015, 2.8015, 3.962], [2.8015, 0.0, 1.981], [0.0, 2.8015, 1.981], [2.8015, 0.0, 5.943], [0.0, 2.8015, 5.943]]}, "structure_after_relaxing_A": {"symbols": ["O", "O", "O", "O", "O", "O", "O", "O", "O", "O", "O", "O", "Nb", "Nb", "Nb", "Nb", "K", "Ag", "K", "Ag"], "cell": [[5.603, 0.0, 0.0], [0.0, 5.603, 0.0], [0.0, 0.0, 7.964309]], "positions": [[1.358058, 1.443508, 7.86889], [4.159883, 1.35847, 0.001757], [1.443117, 4.24453, 7.962552], [4.244942, 4.159492, 0.095419], [0.054377, 0.077967, 1.991077], [2.720238, 2.749438, 1.991077], [1.358058, 1.443508, 4.077573], [4.159883, 1.35847, 3.980398], [1.443117, 4.24453, 3.983911], [4.244942, 4.159492, 3.886736], [5.548623, -0.077967, 5.973231], [2.882762, 2.853562, 5.973231], [-0.0, -0.0, -0.0], [2.8015, 2.8015, -0.0], [-0.0, -0.0, 3.982154], [2.8015, 2.8015, 3.982154], [2.805236, -0.004388, 1.991077], [0.003071, 2.797601, 1.991077], [2.797764, 0.004388, 5.973231], [-0.003071, 2.805399, 5.973231]]}}], "superlattice": {"thicknesses_A": {"Ba₀.₅Pb₀.₅TiO₃": 21.8, "K₀.₅Ag₀.₅NbO₃": 25.9}, "atoms_held": [1, 3, 6, 8, 11, 14, 17, 20, 23, 26, 29, 31, 34, 36, 39, 42, 45, 48, 51, 53, 56, 59, 63, 66, 70, 73, 76, 79, 82, 85, 89, 92, 95, 98, 102, 105, 108, 111, 115, 118], "structure_before_relaxing_A": {"symbols": ["O", "O", "O", "O", "O", "O", "O", "O", "O", "O", "O", "O", "O", "O", "O", "O", "O", "O", "O", "O", "O", "O", "O", "O", "O", "O", "O", "O", "O", "O", "O", "O", "O", "Ti", "Ti", "Ti", "Ti", "Ti", "Ti", "Ti", "Ti", "Ti", "Ti", "Ti", "Ba", "Ba", "Ba", "Pb", "Pb", "Pb", "Ba", "Ba", "Pb", "Pb", "Pb", "O", "O", "O", "O", "O", "O", "O", "O", "O", "O", "O", "O", "O", "O", "O", "O", "O", "O", "O", "O", "O", "O", "O", "O", "O", "O", "O", "O", "O", "O", "O", "O", "O", "O", "O", "O", "O", "O", "O", "Nb", "Nb", "Nb", "Nb", "Nb", "Nb", "Nb", "Nb", "Nb", "Nb", "Nb", "Nb", "Nb", "K", "K", "K", "Ag", "Ag", "Ag", "K", "K", "K", "K", "Ag", "Ag", "Ag"], "cell": [[5.603, 0.0, 0.0], [0.0, 5.603, 0.0], [0.0, 0.0, 47.702639]], "positions": [[1.393116, 1.408399, 47.702421], [1.393116, 1.408399, 7.933831], [1.393116, 1.408399, 15.86788], [4.209946, 1.408429, 7.934308], [4.209946, 1.408429, 15.868357], [1.393054, 4.194571, 47.70238], [1.393054, 4.194571, 7.93379], [1.393054, 4.194571, 15.867839], [4.209884, 4.194601, 7.934266], [4.209884, 4.194601, 15.868315], [0.000261, 5.602926, 1.983512], [0.000261, 5.602926, 9.917561], [0.000261, 5.602926, 17.85161], [2.80098, 2.80156, 1.983512], [2.80098, 2.80156, 9.917561], [2.80098, 2.80156, 17.85161], [1.393116, 1.408399, 3.967242], [1.393116, 1.408399, 11.901291], [1.393116, 1.408399, 19.83534], [4.209946, 1.408429, 3.966765], [4.209946, 1.408429, 11.900814], [4.209946, 1.408429, 19.834863], [1.393054, 4.194571, 3.967283], [1.393054, 4.194571, 11.901332], [1.393054, 4.194571, 19.835381], [4.209884, 4.194601, 3.966807], [4.209884, 4.194601, 11.900856], [4.209884, 4.194601, 19.834905], [5.602739, 7.4e-05, 5.950537], [5.602739, 7.4e-05, 13.884586], [2.80202, 2.80144, 5.950537], [2.80202, 2.80144, 13.884586], [2.80202, 2.80144, 21.818635], [-0.0, -0.0, 0.0], [-0.0, -0.0, 7.934049], [-0.0, -0.0, 15.868098], [2.8015, 2.8015, 7.934049], [2.8015, 2.8015, 15.868098], [-0.0, -0.0, 3.967024], [-0.0, -0.0, 11.901073], [-0.0, -0.0, 19.835122], [2.8015, 2.8015, 3.967024], [2.8015, 2.8015, 11.901073], [2.8015, 2.8015, 19.835122], [2.801504, 2.4e-05, 1.983512], [2.801504, 2.4e-05, 9.917561], [2.801504, 2.4e-05, 17.85161], [0.00019, 2.80156, 1.983512], [0.00019, 2.80156, 9.917561], [0.00019, 2.80156, 17.85161], [2.801496, 5.602976, 5.950537], [2.801496, 5.602976, 13.884586], [5.60281, 2.80144, 5.950537], [5.60281, 2.80144, 13.884586], [5.60281, 2.80144, 21.818635], [1.358058, 1.443508, 23.714293], [1.358058, 1.443508, 31.678602], [1.358058, 1.443508, 39.642911], [4.159883, 1.35847, 23.811469], [4.159883, 1.35847, 31.775778], [4.159883, 1.35847, 39.740087], [4.159883, 1.35847, 0.001757], [1.443117, 4.24453, 23.807955], [1.443117, 4.24453, 31.772264], [1.443117, 4.24453, 39.736573], [4.244942, 4.159492, 23.905131], [4.244942, 4.159492, 31.86944], [4.244942, 4.159492, 39.833749], [4.244942, 4.159492, 0.095419], [0.054377, 0.077967, 25.800789], [0.054377, 0.077967, 33.765098], [0.054377, 0.077967, 41.729407], [2.720238, 2.749438, 25.800789], [2.720238, 2.749438, 33.765098], [2.720238, 2.749438, 41.729407], [1.358058, 1.443508, 27.887285], [1.358058, 1.443508, 35.851594], [1.358058, 1.443508, 43.815903], [4.159883, 1.35847, 27.79011], [4.159883, 1.35847, 35.754419], [4.159883, 1.35847, 43.718728], [1.443117, 4.24453, 27.793623], [1.443117, 4.24453, 35.757932], [1.443117, 4.24453, 43.722241], [4.244942, 4.159492, 27.696448], [4.244942, 4.159492, 35.660757], [4.244942, 4.159492, 43.625066], [5.548623, 5.525033, 21.818634], [5.548623, 5.525033, 29.782943], [5.548623, 5.525033, 37.747252], [5.548623, 5.525033, 45.711561], [2.882762, 2.853562, 29.782943], [2.882762, 2.853562, 37.747252], [2.882762, 2.853562, 45.711561], [-0.0, -0.0, 23.809712], [-0.0, -0.0, 31.774021], [-0.0, -0.0, 39.73833], [2.8015, 2.8015, 23.809712], [2.8015, 2.8015, 31.774021], [2.8015, 2.8015, 39.73833], [2.8015, 2.8015, 0.0], [-0.0, -0.0, 27.791866], [-0.0, -0.0, 35.756175], [-0.0, -0.0, 43.720484], [2.8015, 2.8015, 27.791866], [2.8015, 2.8015, 35.756175], [2.8015, 2.8015, 43.720484], [2.805236, 5.598612, 25.800789], [2.805236, 5.598612, 33.765098], [2.805236, 5.598612, 41.729407], [0.003071, 2.797601, 25.800789], [0.003071, 2.797601, 33.765098], [0.003071, 2.797601, 41.729407], [2.797764, 0.004388, 21.818634], [2.797764, 0.004388, 29.782943], [2.797764, 0.004388, 37.747252], [2.797764, 0.004388, 45.711561], [5.599929, 2.805399, 29.782943], [5.599929, 2.805399, 37.747252], [5.599929, 2.805399, 45.711561]]}, "structure_after_relaxing_A": {"symbols": ["O", "O", "O", "O", "O", "O", "O", "O", "O", "O", "O", "O", "O", "O", "O", "O", "O", "O", "O", "O", "O", "O", "O", "O", "O", "O", "O", "O", "O", "O", "O", "O", "O", "Ti", "Ti", "Ti", "Ti", "Ti", "Ti", "Ti", "Ti", "Ti", "Ti", "Ti", "Ba", "Ba", "Ba", "Pb", "Pb", "Pb", "Ba", "Ba", "Pb", "Pb", "Pb", "O", "O", "O", "O", "O", "O", "O", "O", "O", "O", "O", "O", "O", "O", "O", "O", "O", "O", "O", "O", "O", "O", "O", "O", "O", "O", "O", "O", "O", "O", "O", "O", "O", "O", "O", "O", "O", "O", "O", "Nb", "Nb", "Nb", "Nb", "Nb", "Nb", "Nb", "Nb", "Nb", "Nb", "Nb", "Nb", "Nb", "K", "K", "K", "Ag", "Ag", "Ag", "K", "K", "K", "K", "Ag", "Ag", "Ag"], "cell": [[5.603, 0.0, 0.0], [0.0, 5.603, 0.0], [0.0, 0.0, 47.702639]], "positions": [[1.429006, 1.379717, 47.697406], [1.393116, 1.408399, 7.933831], [1.393873, 1.35066, 15.868329], [4.209946, 1.408429, 7.934308], [4.209106, 1.356702, 15.867962], [1.435315, 4.206481, 47.712307], [1.393054, 4.194571, 7.93379], [1.39555, 4.139409, 15.871401], [4.209884, 4.194601, 7.934266], [4.198394, 4.145186, 15.871272], [0.007865, 5.52679, 2.001829], [0.000261, 5.602926, 9.917561], [0.001377, 5.498973, 17.860648], [2.875526, 2.790227, 1.98641], [2.80098, 2.80156, 9.917561], [2.795563, 2.790424, 17.856976], [1.41464, 1.370538, 3.980172], [1.393116, 1.408399, 11.901291], [1.384172, 1.362369, 19.845223], [4.221519, 1.350032, 3.976913], [4.209946, 1.408429, 11.900814], [4.218165, 1.366555, 19.841352], [1.436385, 4.157937, 3.975005], [1.393054, 4.194571, 11.901332], [1.385036, 4.111768, 19.833763], [4.242458, 4.126871, 3.964394], [4.209884, 4.194601, 11.900856], [4.218572, 4.115342, 19.831368], [5.600115, -0.07817, 5.958002], [5.602739, 7.4e-05, 13.884586], [2.844516, 2.804972, 5.95655], [2.80202, 2.80144, 13.884586], [2.806631, 2.809003, 21.838307], [-0.092908, 0.045186, -0.062992], [0.0, 0.0, 7.934049], [0.001671, 0.120605, 15.865787], [2.8015, 2.8015, 7.934049], [2.805815, 2.883759, 15.873108], [-0.026458, 0.117757, 3.948387], [0.0, 0.0, 11.901073], [-0.000868, 0.164603, 19.849249], [2.736351, 2.864762, 3.984844], [2.8015, 2.8015, 11.901073], [2.805124, 2.886212, 19.828056], [2.770194, 0.028619, 1.985904], [2.801504, 2.4e-05, 9.917561], [2.802027, 0.047604, 17.878424], [-0.161175, 2.980176, 2.027492], [0.00019, 2.80156, 9.917561], [0.010985, 3.023536, 17.834507], [2.790037, 5.627769, 5.960081], [2.801496, 5.602976, 13.884586], [5.524253, 2.936726, 5.968054], [5.60281, 2.80144, 13.884586], [5.602627, 3.021159, 21.626376], [1.430393, 1.34557, 23.783159], [1.358058, 1.443508, 31.678602], [1.3674, 1.452996, 39.649951], [4.198275, 1.370698, 23.802061], [4.159883, 1.35847, 31.775778], [4.160863, 1.336473, 39.736011], [4.242299, 1.368233, 0.01541], [1.364514, 4.138163, 23.83307], [1.443117, 4.24453, 31.772264], [1.50433, 4.27762, 39.73266], [4.20861, 4.166243, 23.846736], [4.244942, 4.159492, 31.86944], [4.304438, 4.106299, 39.831248], [4.260403, 4.179035, 0.044835], [0.025481, 0.013213, 25.801538], [0.054377, 0.077967, 33.765098], [0.047395, 0.063684, 41.723534], [2.793383, 2.756794, 25.817878], [2.720238, 2.749438, 33.765098], [2.734889, 2.757981, 41.722039], [1.353747, 1.449564, 27.862869], [1.358058, 1.443508, 35.851594], [1.337991, 1.456864, 43.784744], [4.158659, 1.3207, 27.802215], [4.159883, 1.35847, 35.754419], [4.13726, 1.349882, 43.706746], [1.500587, 4.277957, 27.796341], [1.443117, 4.24453, 35.757932], [1.415583, 4.230685, 43.717959], [4.305755, 4.105198, 27.734644], [4.244942, 4.159492, 35.660757], [4.213015, 4.179369, 43.652796], [5.59921, 5.481805, 21.828616], [5.561839, 5.524987, 29.788511], [5.548623, 5.525033, 37.747252], [5.579357, 5.561795, 45.713374], [2.892667, 2.841045, 29.786415], [2.882762, 2.853562, 37.747252], [2.853353, 2.820187, 45.694992], [-0.000249, 0.120411, 23.828178], [0.0, 0.0, 31.774021], [-0.103891, -0.00329, 39.766332], [2.795216, 2.896746, 23.798474], [2.8015, 2.8015, 31.774021], [2.692464, 2.813415, 39.701145], [2.705949, 2.821412, -0.091954], [-0.114245, -0.004447, 27.803078], [0.0, 0.0, 35.756175], [0.107832, 0.005945, 43.766119], [2.679193, 2.814645, 27.788164], [2.8015, 2.8015, 35.756175], [2.914441, 2.795136, 43.653701], [2.776686, 5.621166, 25.802824], [2.805236, 5.598612, 33.765098], [2.802558, 5.598796, 41.725852], [-0.057339, 2.841748, 25.826877], [0.003071, 2.797601, 33.765098], [0.010149, 2.791005, 41.729339], [2.800535, 0.049357, 21.776001], [2.771347, 0.006879, 29.795915], [2.797764, 0.004388, 37.747252], [2.817446, 0.001521, 45.70646], [5.543826, 2.791893, 29.805606], [5.599929, 2.805399, 37.747252], [5.586933, 2.833012, 45.768082]]}}, "run_times": ["r²SCAN relaxation of a strained layer in the DFT code, 4 runs (20 atoms): 36 to 66 s each on 16 vCPUs (AMD EPYC, Intel Xeon).", "r²SCAN bands and permittivity of a strained layer in the DFT code, 2 runs (20 atoms): 72 to 101 s each on 16 vCPUs (AMD EPYC, Intel Xeon).", "r²SCAN, HSE06, dielectric-dependent hybrid and spin–orbit levels of a strained layer in the DFT code, 2 runs (20 atoms): 241 to 316 s each on 16 vCPUs (AMD EPYC, Intel Xeon).", "r²SCAN relaxation of the superlattice (120 atoms): 360 s on 16 vCPUs (AMD EPYC)."]}